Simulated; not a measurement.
{"formula": "ThO2", "space_group": "Fm-3m", "property": "the elastic constants, and the bulk, shear and Young's moduli", "method": {"name": "small strains, starting from the crystal as relaxed in optB86b-vdW", "program": "VASP 6.6.1", "run_in": "optB86b-vdW", "as_run": ["VASP strained the relaxed crystal, in optB86b-vdW."], "in_general": "The cell is strained slightly along each independent direction, its atoms are relaxed, and the elastic constants are read from the stresses, in the ground state's own method and magnetic order. The moduli are Hill's means for a dense polycrystal at 0 K. They say how a perfect crystal gives at first, and nothing of when it yields or breaks. Our DFT code, VASP or ABINIT gives the forces and stresses, and our own scripts fit the constants to them. Outside our DFT code they also relax the atoms, and they correct VASP's stress for its cutoff."}, "notes": ["VASP strained the relaxed crystal, in optB86b-vdW."], "structure": {"cell": {"a": 5.594}, "sites": [["Th", "4a", 0, 0, 0], ["O", "8c", 0.25, 0.25, 0.25]], "relaxed_in": "optB86b-vdW", "starting_structure": "a measured one from the Crystallography Open Database"}, "values": {"bulk_modulus_in_GPa": 197, "shear_modulus_in_GPa": 92, "Young's_modulus_in_GPa": 238}, "notes_on_the_results": {"notes": ["Elastic constants in GPa (atoms relaxed under strains of about 1%): C₁₁ = 360, C₁₂ = 116, C₄₄ = 75.7.", "A polycrystal, by Hill's mean: bulk modulus 197 GPa, shear modulus 91.8 GPa, Young's modulus 238 GPa, Poisson's ratio 0.30."]}, "run_times": {"this_calculation": ["The learned potential PET-OMat, finite-difference Hessian to precondition DFT's relaxation, 2 runs (3 atoms): 8 to 9 s each on 4 vCPUs (Intel Xeon).", "VASP, optB86b-vdW relaxation in a fixed cell for the elastic constants, 2 runs (3 atoms, 432 k-points, 2 steps): 32 to 35 s each on 16 vCPUs (AMD EPYC).", "Together these used 19 vCPU-minutes."]}}